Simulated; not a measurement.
{"formula": "Ti2FePt9", "space_group": "P4/mmm", "property": "altermagnetism and spin splitting", "method": {"name": "r²SCAN", "program": "dft", "known_error": "Its classing of a given order agreed with a second analysis for all 137 antiferromagnets in our tests, so it is as sure as the calculated order and structure."}, "notes": ["In the calculated order, spins are opposed in half of the Fe–Fe pairs at 3.91 Å and in all at 5.53 Å. The real crystal's pattern can be another.", "The values leave out spin–orbit coupling.", "The remaining notes are on the crystal's structure and ground state.", "r²SCAN can give a metal moments that are too large, or that the real one lacks, and can choose the wrong order."], "structure": {"cell": {"a": 3.907, "c": 11.732}, "sites": [["Ti", "2g", 0, 0, 0.3291], ["Fe", "1a", 0, 0, 0], ["Pt", "1c", 0.5, 0.5, 0], ["Pt", "2e", 0, 0.5, 0.5], ["Pt", "2h", 0.5, 0.5, 0.3338], ["Pt", "4i", 0, 0.5, 0.1678]], "relaxed_in": "r²SCAN", "starting_structure": "a calculated one from the Alexandria database"}, "values": {"is_altermagnet": false, "largest_spin_moment_within_a_sphere_μB": 3.64}, "ground_state": {"method": "r²SCAN", "program": "dft", "energy_above_hull_meV_per_atom": 0, "magnetic_order": "antiferromagnetic"}, "notes_on_the_results": {"notes": ["It isn't an altermagnet, since a translation takes one spin's atoms to the other's, which makes the two spins' bands the same at every k-point. None of the orders that were searched is one."]}}